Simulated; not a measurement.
{"formula": "Cs2BeGeTe4", "space_group": "Fddd", "property": "relaxed structure and formation energy", "method": {"name": "r²SCAN+rVV10", "program": "dft"}, "notes": ["A learned potential took the relaxation's first steps, and DFT finished it. No distortion of lower symmetry was looked for, except any that an order of spins or orbitals brings, so the crystal may be unstable against one.", "The values with spin–orbit coupling rest on a further run, with no atom moved. All the others leave it out.", "The hull is built from a list of measured and predicted phases of these elements, in the same method. Most of those were relaxed by a learned potential and then loosely by DFT, which in a few left the potential's cell as it was.", "The formation energy is relative to bcc Cs, hcp Be, diamond Ge and trigonal Te.", "Our list of phases has no other structure of this formula, so none was compared.", "Without spin–orbit coupling, a narrow gap in r²SCAN+rVV10 of a compound of Sb, Te, Hg or Tl can be too wide as well as too narrow.", "With spin–orbit coupling a gap in r²SCAN+rVV10 is usually too narrow, so it needn't be nearer the real one than the gap without."], "structure": {"origin_choice": 2, "cell": {"a": 6.522, "b": 14.111, "c": 26.831}, "sites": [["Cs", "16g", 0.125, 0.125, 0.3081], ["Be", "8a", 0.125, 0.125, 0.125], ["Ge", "8b", 0.125, 0.125, 0.625], ["Te", "32h", 0.1155, 0.2837, 0.429]], "relaxed_in": "r²SCAN+rVV10", "before_relaxation": {"source": "a calculated one from the Alexandria database", "space_group": "Fddd", "origin_choice": 2, "cell": {"a": 6.571, "b": 15.132, "c": 27.349}, "sites": [["Cs", "16g", 0.125, 0.125, 0.3079], ["Be", "8a", 0.125, 0.125, 0.125], ["Ge", "8b", 0.125, 0.125, 0.625], ["Te", "32h", 0.1133, 0.2853, 0.4265]]}}, "values": {"formation_energy_eV_per_atom": -0.694, "energy_above_hull_meV_per_atom": 34, "cohesive_energy_eV_per_atom": 3.13, "band_gap_eV": 1.18, "gap_is_direct": false, "least_direct_gap_eV": 1.31, "density_g_per_cm3": 4.61, "volume_Å3_per_atom": 38.58, "magnetic_order": "none", "formation_energy_with_spin_orbit_eV_per_atom": -0.69, "band_gap_with_spin_orbit_eV": 1.06, "least_direct_gap_with_spin_orbit_eV": 1.18, "dimensions_of_bonding": 3, "is_polar": false, "nearest_neighbours_Å": {"Be–Te": 2.49, "Ge–Te": 2.57, "Cs–Te": 3.92}, "neighbours": {"Cs": "8 Te at 3.92 to 4.02 Å", "Be": "4 Te at 2.49 Å [BeTe₄ tetrahedron, angles 102 to 118°]", "Ge": "4 Te at 2.57 Å [GeTe₄ tetrahedron, angles 98 to 120°]", "Te": "1 Be at 2.49 Å, 1 Ge at 2.57 Å and 4 Cs at 3.92 to 4.02 Å"}, "shortest_distances_of_other_pairs_Å": {"Be–Ge": 3.26}, "lowest_mixture_of_other_formulas": [{"formula": "Cs3GeTe3", "space_group": "C2/c", "share_of_atoms": 0.389, "formation_energy_eV_per_atom": -1.011, "structure_is_from": "the Materials Project"}, {"formula": "BeTe", "space_group": "F-43m", "share_of_atoms": 0.222, "formation_energy_eV_per_atom": -0.461, "structure_is_from": "the Materials Project"}, {"formula": "Cs2GeTe4", "space_group": "Pnma", "share_of_atoms": 0.194, "formation_energy_eV_per_atom": -0.727, "structure_is_from": "the Materials Project"}, {"formula": "Cs2BeGe3Te8", "space_group": "P2_12_12_1", "share_of_atoms": 0.194, "formation_energy_eV_per_atom": -0.469, "structure_is_by_analogy": true}], "energy_above_that_mixture_meV_per_atom": 34}, "notes_on_the_results": {"notes": ["Through its 4 Te, Be shares edges with 2 Ge. Through its 4 Te, Ge shares edges with 2 Be. That count leaves out Cs.", "No moments survive from a start with parallel spins.", "The band gap is indirect, from a point near k = (0, 0, 0.67) to a point near k = (0.4, 0.82, 0). The least direct gap lies at Γ. Here k is in the reciprocal axes of the conventional cell."], "on_the_method": {"known_error": "On compounds with a large volume per atom in our tests, it missed measured formation enthalpies by 0.06 eV per atom and volumes by 1.7% on average. Its competing phases and elements may have used any of our builds. Put on one zero, their energies agreed within 0.13 meV per atom in nine of ten, but about one magnetic run in fifty ended in another state."}}, "run_times": {"relaxation_and_ground_state": ["The learned potential PET-MAD, first guess at the structure, which DFT may not use (16 atoms): 11 s on 4 vCPUs (Intel Xeon).", "r²SCAN+rVV10 single point, 2 runs (16 atoms): 16 s (12 k-points) and 37 s (20 k-points, spin-polarised) on 4 vCPUs (Intel Xeon).", "r²SCAN+rVV10 relaxation, 2 runs (16 atoms): 8 s (81 k-points, 2 steps) and 20 s (20 k-points, 7 steps) on 16 vCPUs.", "r²SCAN+rVV10 single point with band energies, 3 runs (16 atoms, 20 k-points): from 16 s (bands at 18 k-points) to 18 s (bands at 34 k-points) on 16 vCPUs (Intel Xeon), summing to 50 s.", "r²SCAN+rVV10+SOC single point with band energies, 2 runs (16 atoms, 12 k-points): 20 s (bands at 11 k-points) and 32 s (with a search for the band edges over many further k-points) on 16 vCPUs (Intel Xeon).", "Together these used 39 vCPU-minutes."]}}